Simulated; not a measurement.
{"formula": "Na2Rh2TiO6", "space_group": "C2/m", "property": "band gap", "method": {"name": "HSE06, without phonons or spin–orbit coupling, but for the values that name the coupling", "program": "dft", "known_error": "In our tests on 13 compounds of Ru, Rh or Os without moments, to which it gave under 2.3 eV, HSE06's gap was always wider than the measured one, by 0.35 eV on average."}, "notes": ["If this gap lies between the filled and the empty d levels of Rh, excitations within that shell can absorb light far below it.", "HSE06's band edges were sought on its k-mesh, at points where the ground state's bands lie at or near their edges, and where its own levels pointed to a narrower gap. So a place that symmetry doesn't fix is usually taken from those bands, and is only rough.", "Coordinates of k are in the reciprocal axes of the conventional cell."], "values": {"band_gap_eV": 3.17, "gap_type": "indirect", "valence_top_at": "zone-boundary point k = (0, 1, 0.5)", "conduction_bottom_at": "near k = (0.43, 0, −0.38)", "least_direct_gap_eV": 3.34, "least_direct_gap_at": "near k = (0.45, 0, −0.5)", "band_gap_with_spin_orbit_eV": 3.16}, "structure": {"cell": {"a": 5.206, "b": 9.059, "c": 5.712, "beta": 108.92}, "sites": [["Na", "4g", 0, 0.1723, 0], ["Rh", "4h", 0, 0.3346, 0.5], ["Ti", "2c", 0, 0, 0.5], ["O", "4i", 0.2486, 0, 0.3027], ["O", "8j", 0.229, 0.1641, 0.6947]], "relaxed_in": "r²SCAN", "starting_structure": "a calculated one from the Alexandria database"}, "ground_state": {"method": "r²SCAN", "program": "dft", "energy_above_hull_meV_per_atom": 28, "band_gap_eV": 1.66, "magnetic_order": "none"}, "notes_on_the_results": {"notes": ["The gap with spin–orbit coupling is HSE06's, less the 0.01 eV that the coupling takes from the gap in r²SCAN on this structure."]}, "run_times": {"this_property": ["HSE06 single point with band energies (11 atoms, 80 k-points, bands at 6 k-points): 9 s on 16 vCPUs (AMD EPYC).", "r²SCAN+SOC single point with band energies (11 atoms, 80 k-points, with a search for the band edges over many further k-points): 12 s on 16 vCPUs (Intel Xeon).", "Together these used 5.6 vCPU-minutes.", "Of these, the runs added for a study of the band edges with spin–orbit coupling (methods run: r²SCAN+SOC) used 3.2 vCPU-minutes.", "A calculation may also rest on runs that weren't added for it."]}}